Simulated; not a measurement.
{"material": "amorphous SiO₂/largely crystalline HfO₂ with an oxide layer of 75% Zr and 25% B", "family": "dipole layers between amorphous silica and largely crystalline hafnia", "design": {"dopant": "B", "codopant": "Zr", "share": 75}, "added_cations_1e14_per_cm2": {"B": 1.81, "Zr": 5.44}, "method": "Learned potentials made this structure. NEP89 quenched the two films, and PET-MAD relaxed them, and then, with every mass set to 25 u, melted the middle of the stack at 5000 K, held it at 3200 K for 4.5 ps, cooled it to 1400 K in 9 ps and then to 100 K, and relaxed it. r²SCAN at 500 eV (PAW, Γ point, dipole correction) then relaxed it for up to 12 steps, towards 0.12 eV/Å. Atoms tagged 0 stayed where the potentials put them, and those tagged 2 moved as one body. The undoped stacks' and crystalline oxides' values were calculated beforehand in the DFT code, with the same PAW files. A threshold shift is the vacuum step of a blank, which is the same stack with a layer of HfO₂, less this stack's.", "check_against_measurements": "This method missed its check: for six elements, differences between mean shifts were 0.32 V off, where 0.25 was allowed and predicting no change gives 0.44. That supports a large change's direction, and not its size. The other quantities are unchecked. No measured shift was compared for B. No measured shift was compared for Zr.", "limits": "There is no silicon channel, gate metal or fixed charge, and the layer was put at the interface by hand. The potentials have no explicit long-range electrostatics. PET-MAD's energies favour large dipoles more than r²SCAN's do, so it probably exaggerates differences between layers. The slab's free faces can set its gap. The melt's height is fixed by an assumed volume for each oxide, which the added thickness mostly repeats.", "note": "This is one small glass. Its step scatters from glass to glass by 0.6 to 1.2 V, depending on the layer, so only the mean of many is a prediction. A state's shares are as the DFT code divides it among the atoms, and another division would give other shares.", "zero_of_the_shifts": "The blank only adds HfO₂ to HfO₂, which should shift nothing, yet its vacuum step lies 0.26 ± 0.05 V from that of the stack with no layer, for an unknown cause. So the zero of these shifts is unsure by about that much, and those from the blank were mostly more negative than the measured ones. This layer's mean shift is negative from the blank and positive from the stack with no layer, so the calculation doesn't show which way it moves a threshold.", "threshold_shift_of_all_cells_V": {"mean": -0.106, "standard_error": 0.074, "cells": 128, "mean_from_the_stack_with_no_layer": 0.158}, "r2SCAN": {"vacuum_step_hafnia_less_silica_eV": -0.049, "slab_gap_eV": 4.238, "highest_filled_state_shares": {"O": 0.95, "Si": 0.0, "Hf": 0.05, "Zr": 0.0, "B": 0.0}, "lowest_empty_state_shares": {"O": 0.48, "Si": 0.16, "Hf": 0.03, "Zr": 0.32, "B": 0.0}, "threshold_shift_V": -1.792, "largest_force_left_eV_per_angstrom": 0.116, "dopants": {"B": {"effective_coordination_number": 2.98, "oxygen_bond_angstrom": 1.374, "share_of_its_oxygens_on_Si": 0.17, "share_of_its_oxygens_on_Hf": 0.5}, "Zr": {"effective_coordination_number": 5.56, "oxygen_bond_angstrom": 2.088, "share_of_its_oxygens_on_Si": 0.38, "share_of_its_oxygens_on_Hf": 0.59}}, "Si_O_Si_bridges": 42, "oxygens_on_one_Si": 11, "O_O_bonds": 0}, "structure_from_the_learned_potentials": {"cell_angstrom": [10.5, 10.5, 29.0], "elements": "O Si O Si O O Si Si O Si O Si O O O O Si O O O O Si Si O O O Si O O O O O Si O O O O Si O O O O Si O O Si Si Si O O O Si O O Si O O O O O O Si Si O O O O O Si Si Si Si O Hf O O Hf O O O Hf Hf O O O Hf O Hf O Hf O O Hf O O O O Hf O O O O O Hf Hf O O Hf Hf O O Hf Hf O Hf O O Hf O O O O O O O O Hf O Hf O Hf O O O O O O Hf O O O Hf Hf Hf O O O O Zr Zr O O O Zr O O O O O Zr O Zr B O B O Zr", "tags": "00111000011111000101011110011001010101110110101111110011011000000000001111222222211212111121222212111111212122222222212111122221112212121111211111111111111111111111111", "positions_angstrom": [[10.264, 2.8, 5.34], [2.263, 7.018, 6.884], [4.19, 7.139, 16.622], [5.735, 0.171, 14.678], [4.384, 8.517, 12.98], [3.798, 2.827, 8.129], [10.419, 5.594, 7.379], [8.931, 3.667, 5.848], [3.517, 6.931, 5.881], [5.825, 8.887, 12.403], [6.338, 3.034, 9.562], [4.711, 2.759, 9.497], [6.704, 1.115, 15.568], [5.678, 9.338, 10.826], [2.628, 7.058, 8.464], [5.298, 7.05, 7.705], [6.586, 6.3, 8.297], [6.555, 9.911, 13.439], [7.691, 7.498, 8.362], [8.942, 6.784, 10.582], [1.378, 5.684, 6.701], [1.116, 1.801, 11.594], [3.204, 1.736, 13.726], [8.991, 2.607, 9.784], [0.758, 0.432, 10.798], [4.754, 1.205, 6.187], [3.985, 2.627, 6.524], [7.248, 0.718, 10.16], [1.127, 3.078, 10.493], [5.816, 10.239, 8.158], [1.142, 0.468, 5.97], [2.125, 0.937, 14.599], [9.658, 3.0, 8.41], [2.611, 1.811, 12.206], [2.437, 2.69, 5.976], [3.463, 3.239, 14.339], [10.167, 6.987, 8.156], [6.124, 6.083, 13.172], [4.08, 4.039, 10.271], [4.649, 1.024, 13.799], [7.506, 3.908, 5.062], [1.582, 8.422, 10.477], [5.812, 0.074, 9.778], [3.308, 9.922, 7.28], [1.317, 5.802, 10.357], [5.055, 7.336, 6.117], [0.625, 9.615, 9.882], [9.074, 7.617, 9.233], [6.093, 5.798, 9.765], [7.641, 2.662, 12.0], [9.59, 9.084, 9.693], [4.772, 5.456, 10.664], [1.452, 8.335, 6.376], [1.031, 9.946, 8.376], [2.314, 7.058, 10.027], [4.625, 1.205, 10.016], [5.306, 8.948, 5.894], [3.721, 6.691, 10.687], [7.467, 5.198, 13.328], [5.923, 6.235, 5.252], [10.247, 4.506, 8.562], [1.723, 9.815, 6.954], [6.281, 4.722, 5.823], [6.855, 5.044, 7.312], [4.933, 3.802, 5.895], [8.547, 2.899, 7.231], [9.44, 5.187, 6.158], [0.447, 2.175, 7.824], [0.943, 2.064, 6.255], [4.836, 10.209, 6.852], [0.44, 4.512, 10.532], [7.514, 2.286, 10.456], [4.587, 4.38, 16.163], [0.582, 8.346, 17.19], [0.6, 6.379, 23.875], [0.594, 8.82, 23.936], [9.349, 2.432, 23.513], [2.345, 6.428, 21.916], [4.095, 6.378, 23.873], [2.346, 1.18, 21.932], [2.345, 7.674, 23.505], [0.518, 3.78, 18.754], [1.392, 2.053, 18.029], [9.346, 9.153, 22.123], [0.25, 10.223, 16.822], [5.848, 2.432, 23.514], [3.911, 2.388, 19.678], [5.58, 1.066, 19.773], [10.208, 7.64, 13.413], [2.544, 6.282, 19.762], [5.843, 6.432, 21.915], [0.583, 2.578, 20.317], [0.599, 5.015, 22.398], [2.346, 3.898, 22.116], [7.597, 8.821, 23.938], [0.597, 3.577, 23.932], [4.004, 10.485, 20.41], [9.346, 7.676, 23.506], [7.59, 0.184, 20.278], [2.424, 4.683, 18.446], [7.594, 7.844, 20.166], [1.941, 7.243, 14.119], [6.099, 2.419, 18.304], [9.189, 6.465, 19.736], [4.096, 10.267, 22.414], [8.452, 0.448, 17.994], [9.349, 6.428, 21.919], [4.316, 3.719, 18.203], [7.598, 10.268, 22.416], [5.848, 3.903, 22.119], [7.598, 1.135, 23.891], [2.347, 2.43, 23.514], [0.596, 10.267, 22.415], [9.35, 3.898, 22.114], [7.6, 5.015, 22.395], [0.6, 1.133, 23.891], [4.095, 8.819, 23.934], [9.467, 1.199, 19.748], [4.098, 1.133, 23.89], [4.943, 9.571, 15.614], [4.202, 5.2, 20.33], [7.362, 4.319, 16.602], [0.526, 10.476, 20.171], [5.848, 9.157, 22.126], [7.6, 3.577, 23.929], [5.847, 1.184, 21.932], [5.846, 7.675, 23.505], [6.777, 7.467, 12.464], [7.59, 9.172, 18.634], [5.719, 10.057, 18.432], [4.096, 5.014, 22.397], [2.346, 9.153, 22.123], [7.848, 6.704, 15.795], [9.348, 1.179, 21.933], [9.201, 2.795, 18.492], [7.595, 6.38, 23.869], [9.398, 8.082, 18.388], [2.265, 1.127, 19.79], [0.553, 5.453, 20.221], [4.178, 7.652, 19.527], [4.096, 3.576, 23.93], [9.073, 5.239, 16.007], [4.141, 8.802, 17.818], [5.909, 6.54, 19.801], [1.799, 7.696, 18.593], [9.819, 5.06, 14.066], [5.161, 5.277, 12.199], [5.614, 5.229, 18.323], [8.986, 6.397, 12.555], [9.049, 3.266, 13.382], [3.557, 2.409, 16.614], [5.329, 6.487, 14.5], [9.02, 2.935, 15.368], [6.048, 6.045, 16.473], [2.952, 10.47, 18.205], [0.008, 2.12, 12.708], [2.474, 8.988, 16.262], [9.794, 4.625, 11.609], [0.17, 7.049, 15.701], [3.678, 7.959, 14.804], [6.357, 7.642, 17.93], [1.958, 0.664, 16.555], [0.624, 7.296, 14.392], [7.664, 5.292, 20.211], [3.872, 3.342, 15.642], [9.823, 5.37, 17.943], [7.724, 2.218, 16.942]]}, "structure_after_r2SCAN": {"cell_angstrom": [10.5, 10.5, 29.0], "elements": "O Si O Si O O Si Si O Si O Si O O O O Si O O O O Si Si O O O Si O O O O O Si O O O O Si O O O O Si O O Si Si Si O O O Si O O Si O O O O O O Si Si O O O O O Si Si Si Si O Hf O O Hf O O O Hf Hf O O O Hf O Hf O Hf O O Hf O O O O Hf O O O O O Hf Hf O O Hf Hf O O Hf Hf O Hf O O Hf O O O O O O O O Hf O Hf O Hf O O O O O O Hf O O O Hf Hf Hf O O O O Zr Zr O O O Zr O O O O O Zr O Zr B O B O Zr", "tags": "00111000011111000101011110011001010101110110101111110011011000000000001111222222211212111121222212111111212122222222212111122221112212121111211111111111111111111111111", "positions_angstrom": [[10.264, 2.8, 5.34], [2.263, 7.018, 6.884], [4.1, 7.172, 16.517], [5.709, 0.18, 14.563], [4.353, 8.515, 12.882], [3.798, 2.827, 8.129], [10.419, 5.594, 7.379], [8.931, 3.667, 5.848], [3.517, 6.931, 5.881], [5.815, 8.848, 12.346], [6.327, 3.024, 9.548], [4.704, 2.745, 9.499], [6.662, 1.136, 15.452], [5.7, 9.3, 10.77], [2.628, 7.058, 8.464], [5.298, 7.05, 7.705], [6.586, 6.3, 8.297], [6.554, 9.865, 13.377], [7.691, 7.498, 8.362], [8.927, 6.751, 10.541], [1.378, 5.684, 6.701], [1.111, 1.816, 11.546], [3.232, 1.735, 13.596], [8.976, 2.596, 9.766], [0.737, 0.435, 10.782], [4.754, 1.205, 6.187], [3.985, 2.627, 6.524], [7.253, 0.707, 10.141], [1.093, 3.084, 10.438], [5.816, 10.239, 8.158], [1.142, 0.468, 5.97], [2.177, 0.882, 14.444], [9.658, 3.0, 8.41], [2.631, 1.837, 12.082], [2.437, 2.69, 5.976], [3.436, 3.242, 14.213], [10.167, 6.987, 8.156], [6.1, 6.041, 13.131], [4.056, 4.032, 10.241], [4.693, 1.058, 13.622], [7.506, 3.908, 5.062], [1.594, 8.426, 10.47], [5.815, 0.066, 9.771], [3.308, 9.922, 7.28], [1.315, 5.802, 10.347], [5.055, 7.336, 6.117], [0.625, 9.612, 9.882], [9.073, 7.616, 9.225], [6.084, 5.786, 9.751], [7.621, 2.648, 11.977], [9.593, 9.076, 9.694], [4.764, 5.433, 10.645], [1.452, 8.335, 6.376], [1.031, 9.946, 8.376], [2.318, 7.054, 10.03], [4.628, 1.192, 10.012], [5.306, 8.948, 5.894], [3.726, 6.677, 10.681], [7.445, 5.167, 13.312], [5.923, 6.235, 5.252], [10.247, 4.506, 8.562], [1.723, 9.815, 6.954], [6.281, 4.722, 5.823], [6.855, 5.044, 7.312], [4.933, 3.802, 5.895], [8.547, 2.899, 7.231], [9.44, 5.187, 6.158], [0.447, 2.175, 7.824], [0.943, 2.064, 6.255], [4.836, 10.209, 6.852], [0.424, 4.523, 10.513], [7.503, 2.275, 10.438], [4.503, 4.405, 16.053], [0.469, 8.391, 17.062], [0.455, 6.397, 23.73], [0.45, 8.839, 23.791], [9.205, 2.451, 23.368], [2.201, 6.446, 21.771], [3.951, 6.396, 23.728], [2.202, 1.199, 21.787], [2.201, 7.692, 23.36], [0.398, 3.795, 18.629], [1.255, 2.075, 17.881], [9.201, 9.171, 21.978], [0.156, 10.259, 16.648], [5.704, 2.451, 23.369], [3.777, 2.401, 19.54], [5.442, 1.075, 19.635], [10.205, 7.658, 13.292], [2.404, 6.308, 19.623], [5.699, 6.45, 21.77], [0.467, 2.595, 20.186], [0.454, 5.034, 22.253], [2.202, 3.917, 21.971], [7.453, 8.839, 23.793], [0.452, 3.596, 23.787], [3.864, 10.496, 20.257], [9.202, 7.695, 23.361], [7.454, 0.203, 20.139], [2.29, 4.714, 18.3], [7.468, 7.876, 20.048], [1.912, 7.191, 14.02], [5.975, 2.438, 18.18], [9.061, 6.49, 19.604], [3.952, 10.286, 22.269], [8.341, 0.475, 17.873], [9.205, 6.447, 21.774], [4.182, 3.757, 18.101], [7.453, 10.287, 22.271], [5.704, 3.922, 21.974], [7.454, 1.154, 23.746], [2.203, 2.449, 23.369], [0.452, 10.286, 22.27], [9.206, 3.917, 21.969], [7.456, 5.033, 22.25], [0.456, 1.152, 23.746], [3.95, 8.837, 23.789], [9.341, 1.218, 19.62], [3.954, 1.151, 23.744], [4.859, 9.62, 15.484], [4.06, 5.214, 20.176], [7.273, 4.358, 16.504], [0.388, 10.491, 20.023], [5.703, 9.175, 21.981], [7.456, 3.596, 23.784], [5.703, 1.203, 21.787], [5.702, 7.693, 23.36], [6.747, 7.418, 12.403], [7.481, 9.19, 18.511], [5.598, 10.066, 18.301], [3.952, 5.033, 22.252], [2.201, 9.172, 21.978], [7.761, 6.731, 15.658], [9.203, 1.198, 21.788], [9.069, 2.831, 18.383], [7.45, 6.399, 23.724], [9.275, 8.109, 18.242], [2.133, 1.146, 19.649], [0.421, 5.463, 20.088], [4.053, 7.665, 19.396], [3.952, 3.594, 23.785], [8.982, 5.275, 15.904], [4.018, 8.828, 17.719], [5.785, 6.566, 19.67], [1.666, 7.744, 18.482], [9.805, 5.096, 13.981], [5.165, 5.198, 12.163], [5.506, 5.243, 18.208], [8.948, 6.412, 12.522], [9.037, 3.281, 13.324], [3.433, 2.446, 16.496], [5.265, 6.494, 14.41], [8.967, 3.0, 15.3], [5.959, 6.065, 16.377], [2.828, 10.504, 18.058], [0.027, 2.147, 12.676], [2.38, 9.005, 16.132], [9.754, 4.623, 11.557], [0.11, 7.07, 15.584], [3.609, 7.989, 14.708], [6.266, 7.647, 17.813], [1.869, 0.696, 16.406], [0.597, 7.29, 14.287], [7.54, 5.317, 20.058], [3.794, 3.366, 15.529], [9.71, 5.401, 17.822], [7.619, 2.266, 16.857]]}, "run_times": ["melt and quench of 2 cells with the learned potential PET-MAD, 64 runs (167 atoms): 2,121 to 6,222 s each on 4 vCPUs (AMD EPYC, Intel Xeon).", "r²SCAN relaxation, 128 runs (167 atoms): 126 to 1,137 s each on 16 vCPUs (AMD EPYC, Intel Xeon).", "HSE06 single point, 4 runs (167 atoms): 639 to 1,405 s each on 16 vCPUs (AMD EPYC, Intel Xeon)."]}